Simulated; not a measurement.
{"formula": "U3Pt4Ga2", "space_group": "C2/m", "property": "relaxed structure and formation energy", "method": {"name": "r²SCAN", "program": "dft", "known_error": "On compounds of Pa to Cm in our tests, with or without rVV10, it missed over 50 measured formation enthalpies by 0.07 to 0.08 eV per atom and 147 volumes by 2.2% on average. Its competing phases and elements may have used any of our builds. Put on one zero, their energies agreed within 0.13 meV per atom in nine of ten, but about one magnetic run in fifty ended in another state."}, "notes": ["A learned potential took the relaxation's first steps, and DFT finished it. No distortion of lower symmetry was looked for, except any that an order of spins or orbitals brings, so the crystal may be unstable against one.", "The values with spin–orbit coupling rest on a further run, with no atom moved and the spins started along c. All the others leave it out. With Pa to Cm we haven't tested the coupling's effect on the formation energy against measurement, and it can differ much between functionals and between programs.", "The hull is built from a list of measured and predicted phases of these elements, in the same method. Most of those were relaxed by a learned potential and then loosely by DFT, which in a few left the potential's cell as it was.", "In our tests the cohesive energies of 22 transition metals missed by 0.4 eV per atom on average, and a compound carries its elements' errors in proportion.", "In our tests the cohesive energies of Th to Cm missed by up to 1 eV per atom.", "The states at the Fermi level are averaged over about 0.1 eV.", "A label such as U1 counts that element's sites, in the structure's order.", "The formation energy is relative to α-U, fcc Pt and α-Ga.", "Our list of phases has no other structure of this formula, so none was compared.", "A partly filled 5f shell has several states in r²SCAN, and a calculation can end in one that is up to 0.1 eV per atom above the lowest, with another gap and another ranking of the magnetic orders. In our tests, r²SCAN's volumes for metals with moments on uranium ran from 4% too small to 7% too large.", "The moments on uranium are the spins alone, without the orbital moment, which opposes the spin and is usually as large or larger. The real moments on uranium, and their order, may be quite different, and in many such metals they vanish.", "Uranium has no stable isotope, so this crystal is radioactive.", "DFT can miss strong correlation in the 5f bands of uranium, so the real states at the Fermi level may be quite different.", "r²SCAN can give a metal moments that are too large, or that the real one lacks, and can choose the wrong order."], "caution": "Some of these results are doubtful; see the notes after them.", "values": {"formation_energy_eV_per_atom": -0.891, "energy_above_hull_meV_per_atom": 0, "cohesive_energy_eV_per_atom": 5.87, "band_gap_eV": 0.0, "states_at_fermi_level_per_eV_per_atom": 0.67, "unenhanced_sommerfeld_coefficient_mJ_per_K2_per_mol_of_atoms": 1.57, "density_g_per_cm3": 15.51, "volume_Å3_per_atom": 19.44, "magnetic_order": "antiferromagnetic", "kind_of_order_is_decided_in_this_method": true, "net_moment_μB_per_formula_unit": 0.0, "formation_energy_with_spin_orbit_eV_per_atom": -0.895, "band_gap_with_spin_orbit_eV": 0.0, "states_at_fermi_level_with_spin_orbit_per_eV_per_atom": 0.74, "dimensions_of_bonding": 3, "is_polar": false, "nearest_neighbours_Å": {"Pt–Ga": 2.53, "U–Pt": 2.94}, "neighbours": {"U1": "8 Pt (4 at 3.02, 2 at 3.07 and 2 at 3.32 Å), 4 Ga at 3.27 Å and 2 U at 3.35 Å", "U2": "8 Pt at 2.94 to 3.30 Å, 4 Ga (2 at 3.09, 1 at 3.10 and 1 at 3.11 Å) and 2 U at 3.11 and 3.35 Å", "Pt1": "3 Ga (2 at 2.57 and 1 at 2.76 Å), 1 Pt at 2.87 Å and 6 U at 3.04 to 3.30 Å", "Pt2": "1 Ga at 2.53 Å, 2 Pt at 2.81 Å and 6 U at 2.94 to 3.32 Å", "Ga": "4 Pt (1 at 2.53, 2 at 2.57 and 1 at 2.76 Å) and 6 U at 3.09 to 3.27 Å"}, "shortest_distances_of_other_pairs_Å": {"Ga–Ga": 3.57}, "lowest_mixture_of_other_formulas": [{"formula": "UPtGa", "space_group": "P-62m", "share_of_atoms": 0.667, "formation_energy_eV_per_atom": -0.849, "structure_is_from": "the Materials Project"}, {"formula": "UPt2", "space_group": "I4/mmm", "share_of_atoms": 0.333, "formation_energy_eV_per_atom": -0.963, "structure_is_by_analogy": true}], "energy_above_that_mixture_meV_per_atom": -4}, "structure": {"cell": {"a": 10.459, "b": 4.479, "c": 8.562, "beta": 119.26}, "sites": [["U", "2a", 0, 0, 0], ["U", "4i", 0.353, 0, 0.3201], ["Pt", "4i", 0.0718, 0, 0.3936], ["Pt", "4i", 0.2848, 0, 0.9289], ["Ga", "4i", 0.3516, 0, 0.6821]], "relaxed_in": "r²SCAN", "before_relaxation": {"source": "a calculated one from the Alexandria database", "space_group": "C2/m", "cell": {"a": 10.353, "b": 4.601, "c": 8.486, "beta": 122.51}, "sites": [["U", "2a", 0, 0, 0], ["U", "4i", 0.3657, 0, 0.3328], ["Pt", "4i", 0.0673, 0, 0.3829], ["Pt", "4i", 0.2799, 0, 0.9313], ["Ga", "4i", 0.3497, 0, 0.6862]]}}, "notes_on_the_results": {"notes": ["The UPt₂ in the mixture lies 45 meV per atom below a measured form, which is in space group Cmcm (COD 2310212).", "The relaxed crystal is itself among the listed phases, one from Alexandria.", "Against the structure on which the magnetic orders were first compared, the lowest one's relaxation strains the crystal by up to 1.8% and shifts atoms by up to 0.11 Å."]}, "run_times": {"relaxation_and_ground_state": ["The learned potential PET-OMat, first guess at the structure, which DFT may not use (9 atoms): 7 s on 4 vCPUs (AMD EPYC).", "r²SCAN single point, 2 runs (9 atoms): 16 s (192 k-points, light settings) and 44 s (60 k-points, spin-polarised) on 4 vCPUs (Intel Xeon).", "r²SCAN single point, 20 runs (spin-polarised): from 13 s (9 atoms, 192 k-points, light settings) to 3.4 min (36 atoms, 48 k-points, light settings) on 16 vCPUs (Intel Xeon), summing to 22 min.", "r²SCAN relaxation, 5 runs (spin-polarised): from 2.8 min (9 atoms, 240 k-points, 4 steps) to 19 min (18 atoms, 120 k-points, 6 steps) on 16 vCPUs (Intel Xeon), summing to 48 min.", "r²SCAN relaxation (18 atoms, 120 k-points, spin-polarised, 13 steps): 39 min on 32 vCPUs (Intel Xeon).", "r²SCAN relaxation, with its SCF unconverged (18 atoms, 120 k-points, spin-polarised, 4 steps): 4.7 min on 16 vCPUs (Intel Xeon).", "r²SCAN single point with band energies (18 atoms, 270 k-points, bands at 210 k-points, spin-polarised): 2.0 min on 16 vCPUs (Intel Xeon).", "r²SCAN single point with density of states (18 atoms, 70 k-points, 560-point k-mesh for the density of states, spin-polarised): 47 s on 16 vCPUs (Intel Xeon).", "r²SCAN+SOC single point with density of states (18 atoms, 70 k-points, 560-point k-mesh for the density of states): 5.0 min on 16 vCPUs (Intel Xeon).", "Together these used 43 vCPU-hours."]}}